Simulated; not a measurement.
{"formula": "Pb0.633Cu0.367S", "space_group": "Fm-3m", "property": "random alloy", "of": {"alloy": "Pb1-xCuxS", "x": 0.367}, "method": {"name": "r²SCAN+rVV10 on a special quasirandom cell of 60 atoms, at 0 K and without the entropy of mixing", "program": "The DFT code, and icet 4.0 for the arrangement", "known_error": "We have no test on such alloys, and in our tests on eight alloys of two metals, the mixing energy missed the measured or fitted one by 17 meV per atom on average, and by 48 in Cu–Au."}, "notes": ["In our tests on metals, r²SCAN made strong magnets' moments 14% too large on average, and gave moments to many that have no magnetic order, which can also shift a mixing energy.", "Without a U, r²SCAN's gap in a compound with moments on an open d shell can be several times too narrow, or missing.", "The distances are means over each shared site's 6 nearest atoms in the structure that is given, and leave out any bond that the cell has formed since.", "The formation energy is relative to fcc Cu, fcc Pb and orthorhombic S₈."], "caution": "Some of these results are doubtful; see the notes after them.", "structure": {"cell": {"a": 5.704}, "sites": [[{"Pb": 0.633, "Cu": 0.367}, "4a", 0, 0, 0], ["S", "4b", 0.5, 0.5, 0.5]], "relaxed_in": "r²SCAN+rVV10", "starting_structure": "one between the relaxed PbS and CuS, both begun in the structure of PbS, which is a measured one from the Crystallography Open Database"}, "values": {"mixing_energy_meV_per_atom": 98.4, "interaction_parameter_eV_per_shared_site": 0.848, "formation_energy_eV_per_atom": -0.4, "net_spin_moment_μB_per_atom": 0.03, "mean_sizes_of_spin_moments_in_atomic_spheres_μB": {"Cu": 0.11}, "density_g_per_cm3": 6.71, "volume_Å3_per_atom": 23.1, "volume_above_vegards_law_percent": 9.3, "mean_lengths_of_the_given_structures_bonds_Å": {"Pb–S": 2.99, "Cu–S": 2.86}}, "ground_state": {"method": "r²SCAN+rVV10", "program": "dft", "energy_above_hull_meV_per_atom": 132}, "notes_on_the_results": {"notes": ["The cell didn't keep the structure that is given, since its atoms moved up to 2.2 Å from their sites and it was strained by 5%, so its values are those of a distorted form.", "The cell has no gap in r²SCAN+rVV10, so HSE06 wasn't run.", "By a learned potential, CuS would distort in this structure and gain 57 meV per atom. Its energy and volume leave that out, while the alloy's cell was free to distort, so the mixing energy may be too low, and the departure from Vegard's law may be the distortion's.", "Among measured and predicted phases the hull is of PbS (Fm-3m) and CuS (R-3m), and lies 34 meV per atom below the end members in this structure, from which the mixing energy is taken.", "The mixing energy takes the end members on their usual meshes, and would be 98.8 meV per atom with them on the cell's own k-points. In our tests on small cells of metals, the k-points left errors of up to 4 meV per atom in the mixing energy.", "Neither end member was found to have moments, and the cell was started with parallel spins on Cu. Another cell, which was started without spin, gave a mixing energy of 98.9 meV per atom, at x = 0.367. No other start was tried, so a lower state may exist.", "Two Cu atoms in the cell lie only 2.72 Å apart, against 3.54 for the nearest two of Pb, so its values may be those of bonded pairs.", "The structure is the supercell's average, in PbS's symmetry, and the atoms lie up to 2.19 Å from its sites. A learned potential took the relaxation's first steps, and DFT finished it.", "The CuS on the hull lies 8 meV per atom below a measured form, which is in space group P6_3/mmc (COD 9009723)."]}, "run_times": {"this_property": ["r²SCAN+rVV10 single point, 2 runs (2 atoms, 6×6×6 k-mesh): 3 s and 5 s (spin-polarised) on 4 vCPUs (Intel Xeon 6975P-C).", "r²SCAN+rVV10 relaxation, 2 runs (2 atoms): 5 s (7×7×7 k-mesh, 5 steps) and 5 s (9×9×9 k-mesh, 4 steps) on 4 vCPUs (Intel Xeon 6975P-C).", "r²SCAN+rVV10 single point with band energies, 2 runs (2 atoms, 432 k-points): 3 s (bands at 12 k-points) and 9 s (bands at 97 k-points) on 4 vCPUs.", "r²SCAN+rVV10+SOC single point with band energies, 2 runs (2 atoms, 6×6×6 k-mesh): 3 s (bands at 7 k-points) and 6 s (with a search for the band edges over many further k-points) on 4 vCPUs.", "The learned potential PET-MAD, first guess at the structure, which DFT may not use (2 atoms): 12 s on 4 vCPUs (AMD EPYC).", "r²SCAN+rVV10 single point, 10 runs: from 6 s (2 atoms, 12×12×12 k-mesh, light settings) to 30 s (2 atoms, 2,880 k-points) on 4 vCPUs (Intel Xeon), summing to 2.1 min.", "r²SCAN+rVV10 single point, 2 runs (60 atoms, 96 k-points): 7.5 min and 16 min (spin-polarised) on 16 vCPUs (Intel Xeon).", "r²SCAN+rVV10 relaxation, 5 runs (2 atoms): from 6 s (11×11×11 k-mesh, 2 steps) to 17 s (9×9×9 k-mesh, spin-polarised, 7 steps) on 4 vCPUs (Intel Xeon), summing to 63 s.", "r²SCAN+rVV10 relaxation, 2 runs (60 atoms, 36 k-points, 7 steps): 8.5 min and 17 min (spin-polarised) on 16 vCPUs (Intel Xeon).", "r²SCAN+rVV10 single point with band energies (2 atoms, 12×12×12 k-mesh, bands at 232 k-points): 10 s on 4 vCPUs (Intel Xeon).", "The learned potential PET-OMat, relaxations of the shaken end members, with the choice of their supercell (60 atoms): 2.0 min on 4 vCPUs (AMD EPYC).", "icet and the learned potential PET-OMat, search for a special quasirandom structure, and its relaxation to start DFT from (60 atoms): 1.8 min on 4 vCPUs (AMD EPYC).", "Together these used 14 vCPU-hours.", "Of these, the runs added for a random alloy's supercell (methods run: r²SCAN+rVV10, a learned potential) used 14 vCPU-hours.", "A calculation may also rest on runs that weren't added for it.", "Its runs, timed or not, include those on its pure end members."]}}